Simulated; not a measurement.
{"formula": "NbCo3", "space_group": "P6_3mc", "property": "relaxed structure and ground state", "method": {"name": "rVV10", "program": "VASP 6.6.1", "in_general": "The crystal is relaxed with density functional theory in VASP, a plane-wave PAW code, using rVV10, a nonlocal van der Waals functional, with spin. DFT starts from a learned potential's guess (PET-MAD or PET-OMat) where that lies near the starting structure, and from the starting structure too where the guess goes far. A few collinear magnetic orders are tried wherever a moment survives, and the relaxation keeps the starting symmetry unless such an order lowers it. All this is at 0 K, for perfectly ordered crystals, without zero-point energy, spin–orbit coupling or a Hubbard U. VASP gives the energies, forces and stresses, and our own optimiser moves the atoms and the cell, with the stress corrected for the finite cutoff.", "caveats": ["This functional's exchange is a GGA's, which makes a magnetic insulator's gap far too narrow, or closes it. In our test rev-vdW-DF2 gave NiCl₂ 1.0 eV, where HSE06 gave 4.2.", "The real crystal is a Laves phase of the MgNi₂ type, with Co on a quarter of the Nb sites. This is an ordered model of it."]}, "notes": ["This functional's exchange is a GGA's, which makes a magnetic insulator's gap far too narrow, or closes it. In our test rev-vdW-DF2 gave NiCl₂ 1.0 eV, where HSE06 gave 4.2."], "values": {"volume_Å3_per_atom": 12.55, "density_g_per_cm3": 8.92, "formation_energy_eV_per_atom": -0.119, "band_gap_eV": 0.0, "magnetic_order": "ferromagnetic", "net_spin_moment_μB_per_formula_unit": 2.04, "largest_atomic_spin_moment_μB": 1.39}, "structure": {"cell": {"a": 4.733, "c": 15.524}, "sites": [["Nb", "2a", 0, 0, 0], ["Nb", "2a", 0, 0, 0.1891], ["Nb", "2b", "1/3", "2/3", 0.2706], ["Co", "2b", "1/3", "2/3", 0.4492], ["Co", "2b", "1/3", "2/3", 0.7246], ["Co", "2b", "1/3", "2/3", 0.9729], ["Co", "6c", 0.165, 0.835, 0.8505], ["Co", "6c", 0.4999, 0.5001, 0.5992]], "relaxed_in": "rVV10", "starting_structure": "a calculated one from the Materials Project", "before_relaxation": {"space_group": "P6_3mc", "cell": {"a": 4.72, "c": 15.472}, "sites": [["Nb", "2a", 0, 0, 0], ["Nb", "2a", 0, 0, 0.19], ["Nb", "2b", "1/3", "2/3", 0.2693], ["Co", "2b", "1/3", "2/3", 0.4484], ["Co", "2b", "1/3", "2/3", 0.7239], ["Co", "2b", "1/3", "2/3", 0.9725], ["Co", "6c", 0.1648, 0.8352, 0.8505], ["Co", "6c", 0.4997, 0.5003, 0.5988]]}}, "notes_on_the_results": {"notes": ["Relaxed NbCo₃: space group P6_3mc, 24 atoms in the primitive cell, 12.55 Å³ per atom, 8.92 g/cm³", "Neighbours: Nb1 has 15 Co at 2.69 to 2.84 Å and 1 Nb at 2.94 Å. Nb2 has 12 Co (6 at 2.75, 3 at 2.79 and 3 at 2.85 Å) and 4 Nb (1 at 2.94 and 3 at 3.01 Å). Nb3 has 13 Co at 2.67 to 2.99 Å and 3 Nb at 3.01 Å. Co1 has 12 Co (3 at 2.70, 3 at 2.76 and 6 at 2.82 Å) and 4 Nb (1 at 2.77 and 3 at 2.84 Å). Co2 has 6 Co (3 at 2.38 and 3 at 2.39 Å) and 6 Nb (3 at 2.79 and 3 at 2.82 Å) [icosahedron]. Co3 has 9 Co (3 at 2.35, 3 at 2.39 and 3 at 2.76 Å) and 3 Nb at 2.77 Å [icosahedron]. Co4 has 8 Co (6 at 2.34 to 2.39 and 2 at 2.82 Å) and 4 Nb (2 at 2.67, 1 at 2.69 and 1 at 2.85 Å) [icosahedron]. Co5 has 7 Co (6 at 2.37 to 2.39 and 1 at 2.70 Å) and 5 Nb (2 at 2.75, 2 at 2.82 and 1 at 2.99 Å) [icosahedron].", "Formation energy: −0.119 eV per atom, from bcc Nb (space group Im-3m) and ferromagnetic hcp Co (space group P6_3/mmc).", "Magnetism: undecided, since the lowest states are too close to rank with confidence. One has opposed spins and no net moment, and the results here are for another, which is ferromagnetic, with a net moment of 2.04 μB per formula unit (μ₀M = 0.473 T). The moments within atomic spheres, whose radii are about 0.4 of each atom's shortest bond and so grow with it, are Nb1 −0.18, Nb2 −0.16, Nb3 −0.23, Co1 1.39, Co2 0.70, Co3 0.95, Co4 0.67, Co5 0.72 μB.", "This is the lowest state found from 32 collinear starts (six more did not converge). On the structure relaxed from parallel spins, rougher runs with fewer k-points give the states these energies in meV per Co, by the share of pairs that are opposed: parallel, 0; half of Co2–Co5 at 2.38 Å, none of Co3–Co5 at 2.39 Å and none of Co1–Co5 at 2.70 Å, +1.4; all of Co2–Co5 at 2.38 Å, none of Co3–Co5 at 2.39 Å and none of Co1–Co5 at 2.70 Å, +3.8. With each relaxed and with the full k-points, the best other state lies 0.8 meV per Co higher. The list leaves out further states, from +9.4 up.", "Band gap (rVV10): none, so it is a metal. The density of states at the Fermi level, averaged over about 0.1 eV, is 1.46 per eV per atom. Its spin polarisation is 42%, in favour of the minority spin."]}, "run_times": {"this_calculation": ["The learned potential PET-OMat, first guess at the structure, which DFT may not use (24 atoms): 7 s on 4 vCPUs (Intel Xeon).", "VASP, rVV10 single point, 36 runs: from 5.3 min (24 atoms, 98 k-points, light settings) to 4.3 h (48 atoms, 162 k-points, spin-polarised) on 32 vCPUs, summing to 23 h.", "The learned potential PET-OMat, finite-difference Hessian to precondition DFT's relaxation, 2 runs: 8 s (24 atoms) and 16 s (48 atoms) on 4 vCPUs (Intel Xeon).", "VASP, rVV10 relaxation, 2 runs (spin-polarised): 59 min (24 atoms, 98 k-points, 5 steps) and 4.4 h (48 atoms, 49 k-points, 4 steps) on 32 vCPUs (Intel Xeon).", "VASP, rVV10 single point, with its SCF unconverged, 10 runs (24 atoms, 98 k-points, spin-polarised, light settings): 2.2 to 5.9 h each on 32 vCPUs (AMD EPYC), summing to 38 h.", "VASP, check of an input that wasn't run, unfinished, 5 runs: 1 to 3 s each on 32 vCPUs, summing to 10 s.", "VASP, rVV10 single point, unfinished (48 atoms, 48 k-points, spin-polarised, light settings): 10 h on 32 vCPUs (Intel Xeon).", "VASP, rVV10 single point with band energies (24 atoms, 324 k-points, bands at 63 k-points, spin-polarised): 2.7 h on 32 vCPUs (AMD EPYC).", "Together these used 2518 vCPU-hours."]}}